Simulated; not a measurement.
{"formula": "CoPtSbO6", "space_group": "P4_2nm", "property": "refractive index and optical absorption", "method": {"name": "r²SCAN+U by independent particles, moved to HSE06's gap, without excitons, local fields, phonons or spin–orbit coupling", "program": "dft", "known_error": "We have no test on magnets, and in our tests on 54 other crystals with direct gaps over 1.2 eV, it missed the refractive index measured below the gap by 3% on average."}, "notes": ["The onsets share the error of HSE06's gap. In our tests on 44 magnetic insulators of 3d metals, HSE06 missed the measured gap, mostly an edge of absorption, by 0.7 eV on average, and was usually too wide.", "The remaining notes are on the crystal's structure and ground state.", "In our tests on oxides, the gap in r²SCAN with a U missed measured ones by 0.5 eV on average, and was about as often too wide as too narrow.", "r²SCAN+U can choose the wrong magnetic order, or give one to a crystal that really has none."], "caution": "Some of these results are doubtful; see the notes after them.", "structure": {"cell": {"a": 4.573, "c": 9.337}, "sites": [["Co", "2a", 0, 0, 0], ["Pt", "2a", 0, 0, 0.335], ["Sb", "2a", 0, 0, 0.6698], ["O", "4c", 0.1917, 0.1917, 0.1668], ["O", "4c", 0.1927, 0.1927, 0.8354], ["O", "4c", 0.1945, 0.1945, 0.503]], "relaxed_in": "r²SCAN+U (U = 2.3 eV on Co)", "starting_structure": "a guess, made by putting other elements into another crystal's structure, and relaxing or resizing it with learned potentials"}, "values": {"refractive_index_at_long_wavelengths": 2.51, "electronic_permittivity": 6.28, "refractive_index_at_589_nm": 2.91, "refractive_index_at_589_nm_by_polarisation": {"across c": 2.87, "along c": 2.99}, "birefringence_at_long_wavelengths": 0.184, "birefringence_at_589_nm": 0.139, "abbe_number": null, "onset_of_direct_absorption_at_1_per_μm_eV": 2.23, "onset_above_band_gap_eV": 0.02, "onset_of_direct_absorption_at_10_per_μm_eV": 2.26, "direct_absorption_at_589_nm_per_μm": 0, "efficiency_of_an_ideal_solar_cell_0.5_μm_thick_by_direct_absorption_percent": 17.7}, "ground_state": {"method": "r²SCAN+U", "program": "dft", "energy_above_hull_meV_per_atom": 12, "magnetic_order": "antiferromagnetic", "kind_of_order_is_decided_in_this_method": false}, "notes_on_the_results": {"notes": ["Every transition is moved up by 1.39 eV, which makes the least direct gap 2.23 eV, as in HSE06. That is also its band gap, to within 0.02 eV.", "The transition across r²SCAN+U's least direct gap is weak: its Kane energy 2|p|²/m is 0.12 eV, as a mean over polarisations (0.18 across c and 0.00 along c). That is summed over the 2 transitions within about 0.03 eV of the lowest. The first transition at that point whose mean Kane energy is 1 eV or more lies 2.78 eV higher. But absorption is strong just above that gap, so the transition across the least direct gap doesn't describe the edge.", "The polarisations' onsets lie close together: their spread, from where one reaches 1 per μm to where all do, is 0.02 eV.", "Up to 9 eV, the mean ε₂, smoothed, has peaks of 3.8 at 2.9 eV, 5.6 at 5.0 eV and 6.3 at 6.4 eV.", "The mean index rises by 0.1688 from 656 to 486 nm, for an Abbe number of 11.3, which doesn't count, since the crystal absorbs at or near those wavelengths.", "Sunlight (AM1.5G) offers 10.3 mA/cm² above the band gap of 2.22 eV, of which a film 500 nm thick on a mirror, with no reflection at its front, absorbs 10.0. With only the radiative loss of a perfect absorber with that gap, a film's efficiency would be 17.7%. That is as uncertain as the absorption near the edge.", "The shift exceeds the gap that it corrects, so the strength of the absorption near the edge is uncertain. Where that absorption is strong, the index is uncertain too, even at long wavelengths. In a magnet one shift for all transitions is crude, and those within an ion's own shell, which colour many such crystals, are missing. If p, d or f levels of Pt and Sb form a band edge, spin–orbit coupling mixes them, which can brighten a weak or forbidden transition, though not one that parity forbids.", "The order of its spins splits polarisations that the given structure makes alike, so the spread of the onsets is unsure, and the birefringence may owe something to that order."]}, "run_times": {"this_property": ["HSE06 single point with band energies (36 atoms, 20 k-points, bands at 8 k-points, spin-polarised): 4.6 min on 16 vCPUs (AMD EPYC).", "r²SCAN+U single point with independent-particle optics, 2 runs (36 atoms, 96 k-points, spin-polarised): 2.1 min (1 k-point for the optics, 84 empty bands) and 86 min (132 empty bands) on 16 vCPUs (AMD EPYC).", "Together these used 25 vCPU-hours."]}}